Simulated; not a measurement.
{"formula": "NbCo2Rh", "space_group": "P4/mmm", "property": "magnetic ordering temperature, exchange couplings and magnons", "method": {"name": "r²SCAN linear response, with a classical Monte Carlo", "program": "The DFT code and UppASD 6.0.2"}, "notes": ["The spins are turned slightly, with all the electrons free to relax, and the energy is mapped on E = −Σ J e·e over pairs of unit vectors, so a positive J favours parallel spins.", "The Curie–Weiss temperature is much rougher than an ordering temperature, and can have the wrong sign where couplings compete.", "A coupling's neighbours are the number of such pairs that an atom of its first site has, on average.", "The remaining notes are on the crystal's structure and ground state.", "r²SCAN puts the magnetic metals Cr, Fe and Co too low in energy beside many of their compounds, so one that has been made can seem unstable, most of all where that element is among its competing phases.", "r²SCAN can give a metal moments that are too large, or that the real one lacks, and can choose the wrong order."], "caution": "Some of these results are doubtful; see the notes after them.", "structure": {"cell": {"a": 3.705, "c": 3.79}, "sites": [["Nb", "1a", 0, 0, 0], ["Co", "2e", 0, 0.5, 0.5], ["Rh", "1c", 0.5, 0.5, 0]], "relaxed_in": "r²SCAN", "starting_structure": "a calculated one from the Alexandria database"}, "values": {"curie_temperature_K": 337, "mean_field_temperature_K": 565, "curie_weiss_temperature_K": 565, "model_keeps_the_order": true, "magnon_bandwidth_meV": 601, "mean_spins_with_what_they_induce_μB": {"Co": 0.9}, "chief_couplings": [{"pair": "Co–Co", "distance_Å": 2.62, "neighbours": 4, "J_meV": 27.8}, {"pair": "Co–Co", "distance_Å": 3.7, "neighbours": 2, "J_meV": 16.7}, {"pair": "Co–Co", "distance_Å": 3.7, "neighbours": 2, "J_meV": -3.8}, {"pair": "Co–Co", "distance_Å": 3.79, "neighbours": 2, "J_meV": 8.0}, {"pair": "Co–Co", "distance_Å": 4.61, "neighbours": 8, "J_meV": 3.6}, {"pair": "Co–Co", "distance_Å": 5.24, "neighbours": 4, "J_meV": -3.0}, {"pair": "Co–Co", "distance_Å": 5.3, "neighbours": 4, "J_meV": -4.6}, {"pair": "Co–Co", "distance_Å": 5.3, "neighbours": 4, "J_meV": 0.8}]}, "ground_state": {"method": "r²SCAN", "program": "dft", "energy_above_hull_meV_per_atom": 42, "magnetic_order": "ferromagnetic"}, "notes_on_the_results": {"notes": ["In this calculation it is a metal. The moment on Nb (0.49 μB) counts as induced, and not as a spin. Induced moments are by Hirshfeld's partitioning.", "All of one atom's couplings add up to: Co +146 meV. The model fades them out between 12 and 24 Å, and each sum is of the faded ones, though the chief couplings are given whole.", "In the model this order is stable against every small turn, so no spiral, canting or other order lies lower.", "Moments this small change their size as they turn, which the model leaves out, so the temperatures may be wrong by a factor of two or more. Couplings that oppose this order cancel 31% of those that favour it. The Monte Carlo's figure is sensitive to errors in that share.", "The magnons are from linear spin-wave theory without anisotropy, and the stiffness D of ħω = Dq² is 140 meV Å², the geometric mean of three principal values that run from 120 to 190. That is an exchange stiffness A of 1.9 pJ/m. But the long waves depend too much on distant couplings for that to be given as a value. The higher magnons would be broadened by the electrons' spin flips. The model holds these small moments at a fixed size, so its magnons may be far off.", "The response is on a k-mesh of 2,197 points, with a smearing of 0.1 eV.", "A metal's distant couplings converge slowly. In our test on 142 metals of up to 16 atoms, by the force theorem, a k-mesh 1.5 times as fine, with the couplings faded out by 36 Å, changed the mean-field temperature by a median 1%. It changed those stiffnesses and magnon speeds that we would give as values by a median 3%, and one in ten by over 14%, and it reversed the order's stability against small turns in 9 of the metals."]}, "run_times": {"this_property": ["r²SCAN single point (4 atoms, 250 k-points, spin-polarised, light settings): 5 s on 4 vCPUs (AMD EPYC).", "r²SCAN single point with exchange couplings (4 atoms, 13×13×13 k-mesh, spin-polarised): 5.8 min on 4 vCPUs (Intel Xeon).", "UppASD, classical Heisenberg Monte Carlo temperature scan with the model's ground state and spin waves (2 spins and 2,240 couplings per cell, supercells of some thousands of spins): 7.2 min on 4 vCPUs (AMD EPYC).", "Together these used 53 vCPU-minutes."]}}